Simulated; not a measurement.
{"formula": "SrCrO3", "space_group": "Pm-3m", "property": "surface energy and work function", "of": {"face": "(1 1 0)", "termination": "half a plane of O, with SrCrO at 1.36 Å beneath it as cut"}, "method": {"name": "r²SCAN on a slab", "program": "dft", "known_error": "In our r²SCAN tests on four faces of Fe and Ni, work functions were 0.25 to 1.0 eV too low, and Fe's mean surface energy matched measurement; other magnets' are untested."}, "notes": ["The slab was started in the crystal's magnetic order, and no other was tried at the face.", "The surface stress is rough: in our test on one face of a metal, it went from 0.8 to 1.9 N/m with the mesh and the thickness.", "The moments are sizes, for each element's outermost atoms, however deep those lie. Each is within a sphere whose radius is about 0.4 of its atom's shortest bond, so a change in that bond at the face changes the value by that alone.", "The cut leaves half of one plane on each side, and a face that ends in a whole plane can have very different values.", "The cut breaks 29.5 Sr–O (2.68 to 2.72 Å) and 9.8 Cr–O (1.93 Å) bonds per nm², for the two new faces together.", "The slab's atoms weren't shaken in DFT, so any distortion that orders the orbitals at the face may have been missed. In our tests with a U on six faces whose ions have a choice of orbitals, shaking lowered two surface energies, by 12 and 23%.", "The slab is bare and stoichiometric. A learned potential (PET-OMat) chose its cut and starting positions, from which r²SCAN relaxed it. A reconstruction may have been missed, and no other thickness was tried.", "The remaining notes are on the crystal's structure and ground state.", "Without a U, r²SCAN can turn an insulating oxide or halide with moments into a metal.", "r²SCAN can give a metal moments that are too large, or that the real one lacks, and can choose the wrong order."], "caution": "Some of these results are doubtful; see the notes after them.", "structure": {"cell": {"a": 3.811}, "sites": [["Sr", "1a", 0, 0, 0], ["Cr", "1b", 0.5, 0.5, 0.5], ["O", "3c", 0, 0.5, 0.5]], "relaxed_in": "r²SCAN", "starting_structure": "a calculated one from the Materials Project", "slab": {"atoms": 40, "thickness_A": 10.9, "surface_cell": {"a": 5.45, "b": 7.46, "gamma": 90.0}}}, "values": {"surface_energy_J_per_m2": 1.21, "work_function_eV": 5.13, "tensile_surface_stress_averaged_over_directions_N_per_m": -1.3, "outer_atoms_move_out_from_slab_middle_A": {"O": -0.25}, "moment_within_spheres_of_topmost_atoms_μB": {"Cr": 1.27}, "their_moment_within_spheres_in_the_crystal_μB": {"Cr": 1.59}}, "ground_state": {"method": "r²SCAN", "program": "dft", "energy_above_hull_meV_per_atom": 23, "magnetic_order": "antiferromagnetic"}, "notes_on_the_results": {"notes": ["In r²SCAN+U (U = 1 eV on Cr) the crystal is a metal. Here it's relaxed and cut without the U, which our slabs keep only for closed shells, or for magnets with a clear gap. The slab's d or f electrons may still have settled in other orbitals than the crystal's, which isn't checked directly.", "The remaining notes are on the crystal's structure and ground state.", "In its magnetic order, a distortion strains the crystal by up to 2.2%, which is averaged out in the structure that is given."]}, "run_times": {"this_property": ["The learned potential PET-OMat, first guess at the structure, which DFT may not use (10 atoms): 10 s on 4 vCPUs (AMD EPYC).", "The learned potential PET-OMat, screening and relaxations of candidate slabs, 3 runs (at most 96 atoms): from 65 s (1 face) to 3.9 min (7 faces) on 16 vCPUs, summing to 6.5 min.", "r²SCAN relaxation in a fixed cell (40 atoms, 42 k-points, spin-polarised, cell with vacuum, 7 steps): 5.4 min on 16 vCPUs (AMD EPYC).", "r²SCAN single point (40 atoms, 90 k-points, spin-polarised, cell with vacuum): 7.5 min on 16 vCPUs (AMD EPYC).", "r²SCAN single point (10 atoms, 1,980 k-points, spin-polarised): 2.8 min on 4 vCPUs (Intel Xeon Platinum 8259CL).", "r²SCAN single point with band energies (40 atoms, 90 k-points, bands at 29 k-points, spin-polarised, cell with vacuum): 7.0 min on 16 vCPUs (AMD EPYC).", "r²SCAN relaxation in a fixed cell, 2 runs (spin-polarised, cell with vacuum): 89 s (40 atoms, 35 k-points, 6 steps) and 9.1 min (60 atoms, 28 k-points, 12 steps) on 16 vCPUs (AMD EPYC).", "r²SCAN single point, 4 runs (spin-polarised): from 30 s (20 atoms, 900 k-points) to 6.7 min (60 atoms, 50 k-points, cell with vacuum) on 16 vCPUs (AMD EPYC), summing to 9.7 min.", "Together these used 13 vCPU-hours.", "These runs were for 3 cuts of its faces together."]}}